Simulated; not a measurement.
{"formula": "CuScS2", "space_group": "Pnma", "property": "orbital make-up of the electronic states", "method": {"name": "r²SCAN, with Löwdin's projections of the states", "program": "our DFT code", "known_error": "In our tests on 61 crystals, our DFT code and VASP agreed within 0.05 eV on a centre and 1 point on a share nine times in ten, but another choice of orbitals often changes a share by 10 to 60% of itself, and typically moves a centre by 0.1 eV, or by 0.3 for an early metal's d and 0.7 for a metal's p."}, "notes": ["Our DFT code projects the states on free atoms' orbitals, made orthogonal by Löwdin's method, and our own script averages over energy, so counts and shares are approximate.", "A shell's centre is the mean energy of the middle 80% of its filled states, over all its element's atoms, and its marks are the means around their 10% and 90% points. Its count includes its share of the bonds, so a formally empty shell has one too.", "Energies are from the valence-band top, and states are counted down to −12 eV, or −17 for Sc 3d and S 3p. A shell may have gaps between its marks, so its centre is a mean and needn't be a level. Weight in a distant band can pull a mark far out, and the centre too.", "The shares of the highest filled and the lowest empty state are means over any states that are degenerate with them. Those within 0.3 eV can differ, since a flatter band nearby can outweigh that state.", "The rest of the states lies in shells that aren't named, such as most elements' outer s, or in no orbital, as between the atoms. Most metals' empty p shells aren't projected on, so their neighbours' counts and shares take in part of that weight.", "The d shell of Sc is wide enough to take in part of the neighbours' states, so its weight in the filled states can be too high.", "The remaining notes are on the crystal's structure and ground state.", "r²SCAN puts Cu's and Ag's filled d levels too high, so such a compound's gap is typically 0.6 to 1.1 eV too narrow, and can close."], "caution": "The crystal's structure or ground state is in some doubt; see the notes after the results.", "structure": {"cell": {"a": 12.73, "b": 3.758, "c": 6.075}, "sites": [["Cu", "4c", 0.0506, 0.25, 0.1165], ["Sc", "4c", 0.3668, 0.25, -0.0073], ["S", "4c", 0.0413, 0.25, 0.7354], ["S", "4c", 0.212, 0.25, 0.271]], "relaxed_in": "r²SCAN", "starting_structure": "a guess, made by putting other elements into another crystal's structure, and relaxing or resizing it with learned potentials"}, "values": {"filled_shells": {"Cu 3d": {"electrons_per_atom": 9.7, "centre_eV": -2.09, "lower_mark_eV": -4.0, "upper_mark_eV": -0.8}, "Sc 3d": {"electrons_per_atom": 1.7, "centre_eV": null, "lower_mark_eV": null, "upper_mark_eV": -0.9}, "S 3p": {"electrons_per_atom": 4.9, "centre_eV": -3.47, "lower_mark_eV": -5.5, "upper_mark_eV": -0.9}}, "shares_within_0.3_eV_of_the_valence_band_top_percent": {"S 3p": 56, "Cu 3d": 37, "Sc 3d": 5, "the rest": 3}, "shares_within_0.3_eV_of_the_conduction_band_bottom_percent": {"Sc 3d": 79, "S 3p": 7, "Cu 3d": 5, "the rest": 10}, "shares_of_the_highest_filled_state_percent": {"S 3p": 62, "Cu 3d": 37, "the rest": 1}, "shares_of_the_lowest_empty_state_percent": {"Sc 3d": 80, "S 3p": 5, "Cu 3d": 3, "the rest": 12}}, "ground_state": {"method": "r²SCAN", "program": "our DFT code", "energy_above_hull_meV_per_atom": 12, "magnetic_order": "none"}, "notes_on_the_results": {"notes": ["Part of Sc 3d lies far down, among the s bands, which pull its lower mark down to −9.8 eV, and can pull its centre too, which comes out at −3.33 eV, so neither is given as a value.", "The remaining notes are on the crystal's structure and ground state.", "The crystal lies 12 meV per atom above another structure of this formula, a measured one (COD 1527295) in space group P3m1."]}, "run_times": {"this_property": ["Our DFT code, r²SCAN single point with density of states (16 atoms, 84 k-points, 675-point k-mesh for the density of states): 27 s on 16 vCPUs (AMD EPYC)."]}}